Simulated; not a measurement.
{"formula": "FeSb(P2O7)2", "space_group": "Pna2_1", "property": "effective masses", "method": {"name": "r²SCAN+U without spin–orbit coupling or phonons, as the bare bands' conductivity masses, averaged over each edge's carriers at 300 K", "program": "The DFT code and BoltzTraP2 26.3.1"}, "notes": ["A carrier's mass is the harmonic mean over directions.", "The distance to the next band is the least at one k-point, among the states within 0.1 eV of the edge.", "Spin–orbit coupling on its heavy atoms can change the masses markedly.", "The moments are held in their order, which a real crystal may have lost at 300 K. Another order, even of nearly the same energy, can halve or double a heavy mass.", "Values are capped at 50 mₑ. A heavier mass is only rough, and the interpolation's noise can make it far too light.", "These masses can depend strongly on the U, and with the same U two codes differed by a quarter in one of our tests. Real carriers in such a crystal may hop as small polarons, which are left out.", "Coordinates of k are in the reciprocal axes of the conventional cell.", "The remaining notes are on the crystal's structure and ground state.", "In our tests on oxides, the gap in r²SCAN with a U missed measured ones by 0.5 eV on average, and was about as often too wide as too narrow.", "r²SCAN+U can choose the wrong magnetic order, or give one to a crystal that really has none."], "caution": "Some of these results are doubtful; see the notes after them.", "values": {"electron_mass_mₑ": "over 50", "electron_masses_by_direction_mₑ": {"along b": "over 50", "along c": "over 50", "along a": "over 50"}, "electron_density_of_states_mass_mₑ": 25, "effective_density_of_conduction_states_at_300_K_per_cm3": 3.2e+21, "conduction_bottom_at": "zone-boundary point k = (0.5, 0, 0)", "distance_to_the_next_conduction_band_of_its_spin_eV": 0.0, "hole_mass_mₑ": 46, "hole_masses_by_direction_mₑ": {"along a": 20, "along b": "over 50", "along c": "over 50"}, "hole_density_of_states_mass_mₑ": 15, "effective_density_of_valence_states_at_300_K_per_cm3": 1.5e+21, "valence_top_at": "Γ", "distance_to_the_next_valence_band_of_its_spin_eV": 0.0}, "structure": {"cell": {"a": 7.88, "b": 15.943, "c": 7.901}, "sites": [["Fe", "4a", 0.0109, 0.1263, -0.0012], ["Sb", "4a", 0.0211, 0.3771, 0.4961], ["P", "4a", 0.0929, 0.8148, 0.1103], ["P", "4a", 0.1003, 0.5682, 0.3751], ["P", "4a", 0.1069, 0.3253, 0.1081], ["P", "4a", 0.1223, 0.0728, 0.3975], ["O", "4a", 0.0125, 0.3163, 0.2815], ["O", "4a", 0.0245, 0.4265, 0.7239], ["O", "4a", 0.01, 0.4056, 0.0318], ["O", "4a", 0.024, 0.9983, 0.4555], ["O", "4a", 0.0612, 0.1545, 0.5008], ["O", "4a", 0.068, 0.249, 0.0048], ["O", "4a", 0.069, 0.7195, 0.1199], ["O", "4a", 0.103, 0.8549, 0.2793], ["O", "4a", 0.1201, 0.0965, 0.2139], ["O", "4a", 0.1389, 0.4746, 0.4049], ["O", "4a", 0.1917, 0.5644, 0.9593], ["O", "4a", 0.2107, 0.8511, 0.6235], ["O", "4a", 0.2388, 0.1163, 0.8621], ["O", "4a", 0.2481, 0.3302, 0.5058]], "relaxed_in": "r²SCAN+U (U = 2.5 eV on Fe)", "starting_structure": "a calculated one from the Materials Project"}, "ground_state": {"method": "r²SCAN+U", "program": "dft", "energy_above_hull_meV_per_atom": 6, "magnetic_order": "antiferromagnetic"}, "notes_on_the_results": {"notes": ["Electrons, whose edge lies at the zone-boundary point k = (0.5, 0, 0): 170 mₑ along b, 260 along c and 480 along a, with a harmonic mean of 250. Their density-of-states mass, with all bands and valleys, is 25.1 mₑ. At the edge's own wavevector, the next band of its spin lies 0.03 eV higher. Among the states within 0.1 eV of the edge, that vertical distance falls to zero.", "Holes, whose edge lies at Γ: 20.5 mₑ along a, 100 along b and 160 along c, with a harmonic mean of 46.5. Their density-of-states mass, with all bands and valleys, is 15.5 mₑ. At the edge's own wavevector, the next band of its spin lies 0.03 eV lower. Among the states within 0.1 eV of the edge, that vertical distance falls to zero."], "on_the_method": {"known_error": "We have no test on magnets or on bands as narrow as its electrons' and holes', whose masses depend strongly on the functional and the U, and whose real carriers often hop as small polarons."}}, "run_times": {"this_property": ["r²SCAN+U single point with band energies, 6 runs (80 atoms, 48 k-points, spin-polarised): from 5.8 min (bands at 26 k-points) to 23 min (bands at 160 k-points) on 16 vCPUs, summing to 69 min.", "BoltzTraP2, band interpolation and Boltzmann transport (80 atoms, 40 bands, 80 irreducible k-points): 6 s on 4 vCPUs (AMD EPYC).", "Together these used 18 vCPU-hours."]}}